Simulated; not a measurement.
{"formula": "BaIn2Si2", "space_group": "Cmcm", "property": "optical response and colour of a metal", "method": {"name": "r²SCAN", "program": "dft", "known_error": "In our tests on 21 metals, its reflectance near 633 nm missed the measured one by 4 percentage points in the median, but by 19 to 28 in copper, TiN and AuAl₂, and in an earlier test by 38 in VN."}, "notes": ["The spectrum is that of independent particles, without local fields or spin–orbit coupling. The free electrons' damping isn't calculated, but taken as 0.1 eV. The transitions between bands are smeared by 0.1 eV, and their lifetimes, which would smooth peaks and dips, are left out.", "A reflectance is a flat surface's at normal incidence, and the colour is that of its mirror reflection in daylight. They and ε are means over polarisations. The film is free-standing and has that mean ε, and the sunlight is AM1.5G. The sphere is far smaller than the wavelength, and a value for a range is a mean over photon energy.", "The lowest plasmon is taken as the first energy at which ε₁ rises through zero with an ε₂ under 2, or under 5 if that zero is sharp. The strongest peak of energy loss can lie far higher. Over 8 eV ε₁ often grazes zero, so the plasmon can be many eV wide, and another zero could have counted. Its energy hasn't been tested against measurement."], "structure": {"cell": {"a": 4.571, "b": 11.275, "c": 10.617}, "sites": [["Ba", "4c", 0, 0.0865, 0.25], ["In", "8f", 0, 0.378, 0.0388], ["Si", "8f", 0, 0.2021, 0.6391]], "relaxed_in": "r²SCAN", "starting_structure": "a calculated one from the Alexandria database"}, "values": {"unscreened_plasma_energy_of_free_electrons_eV": 2.45, "least_unscreened_plasma_energy_over_polarisations_eV": 1.95, "polarisation_of_plasmon_and_onset": "along a", "lowest_plasmon_eV": 11.66, "interband_onset_eV": null, "reflectance_percent": {"450 nm": 57, "550 nm": 53, "633 nm": 50, "650 nm": 50}, "permittivity_at_633_nm": {"ε1": 17, "ε2": 22}, "interband_ε2": {"0.5 eV": 12, "0.75 eV": 10, "1 eV": 9.3, "1.25 eV": 10, "1.5 eV": 14, "2 eV": 22, "3 eV": 22, "5 eV": 6.0}, "colour_CIELAB": {"L*": 78, "a*": 0, "b*": -4, "C*": 4}, "sunlight_absorbed_by_an_opaque_piece_percent": 51, "daylight_through_a_10_nm_film_percent": 17, "width_of_hyperbolic_range_eV": 0.07, "absorption_of_a_small_sphere_in_water_um2_per_um3": {"400 to 700 nm": 8.9, "700 to 1350 nm": 3.0}, "mean_interband_ε2_from_800_to_2500_nm": 11}, "ground_state": {"method": "r²SCAN", "program": "dft", "energy_above_hull_meV_per_atom": 64, "magnetic_order": "none"}, "notes_on_the_results": {"notes": ["The free electrons' plasma energy is 2.45 eV (3.0 along a, 2.3 along b and 1.9 along c). The plasmon is given for light polarised along a, where the crystal conducts best. That polarisation's ε₁ first rises through zero at 0.78 eV, but with an ε₂ of 8.6 that is too damped to count as a plasmon. The lowest zero that is sharp, or has little loss, is the plasmon at 11.66 eV.", "Up to 8 eV, the mean ε₂ of the transitions between bands has a local peak of 26 at 2.6 eV. For light polarised along a, the ε₂ of the transitions between bands is already over 1 at 0.3 eV, the lowest energy that is looked at, so no onset is given. A clear window, in which it stays under 1 just above the plasmon, is looked for only where the plasmon lies under 5 eV.", "At 633 nm, depending on the polarisation, it reflects 48% along a, 51% along b and 53% along c, a contrast of 5 points.", "Between 0.5 and 5 eV, a small sphere of it in water absorbs with its most prominent peak at 0.75 eV, where its cross-section for each volume is 4.5 μm² per μm³ and ε is −1.6 + 9.0i for the polarisation that absorbs most. By 5 eV that cross-section has risen further, to 77. The sphere's plasmon needs ε₁ near −3.5 and a small ε₂.", "From 0.52 eV to 0.59 eV the crystal is hyperbolic: ε₁ is negative for one polarisation and positive for another, and in both larger in size than ε₂. The loss matters least at 0.55 eV, where ε is −18 + 15i along a, 3.4 + 19i along b and 13 + 11i along c. Its lower end is set by the positive ε₁, and just beyond it ε is 10 + 11i along c. Its upper end is set by the negative ε₁, and just beyond it ε is −12 + 13i along a."]}, "run_times": {"this_property": ["r²SCAN single point with independent-particle optics (10 atoms, 240 k-points, 60-point k-mesh for the optics, 131 bands, k·p interpolation between the k-points): 69 s on 4 vCPUs (AMD EPYC)."]}}